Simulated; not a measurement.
{"formula": "YZr4Ru5", "space_group": "P4/mmm", "property": "Mössbauer parameters", "of": {"nucleus": "99Ru"}, "method": {"name": "r²SCAN", "program": "dft", "known_error": "In our tests its isomer shifts missed 11 measured ones by 0.06 mm/s on average, of a range of 1.9."}, "notes": ["The parameters are for atoms at rest. Velocities are for the γ ray of 89.4 keV. The coupling is eQVzz, for the excited level's tabulated quadrupole moment Q of +231 mb (Stone, IAEA, INDC(NDS)-0833, 2021). A site's number counts its element's sites in the structure's order.", "The isomer shift is against Ru metal, from the density at the nucleus by a straight line that is fitted to the measured shifts of 11 sites. Four of those are complex ions, which we calculated in salts of our own choice. We haven't compared this nucleus's calculated couplings with measured ones."], "structure": {"cell": {"a": 3.28, "c": 16.551}, "sites": [["Y", "1a", 0, 0, 0], ["Zr", "2g", 0, 0, 0.203], ["Zr", "2g", 0, 0, 0.4012], ["Ru", "1d", 0.5, 0.5, 0.5], ["Ru", "2h", 0.5, 0.5, 0.1131], ["Ru", "2h", 0.5, 0.5, 0.3055]], "relaxed_in": "r²SCAN", "starting_structure": "a calculated one from the Open Quantum Materials Database"}, "values": {"sites": {"Ru1": {"isomer_shift_mm_per_s": -0.07, "quadrupole_coupling_mm_per_s": -0.1, "Vzz_1e21_V_per_m2": -1.3, "asymmetry": 0, "Vzz_axis": "along c"}, "Ru2": {"isomer_shift_mm_per_s": -0.06, "quadrupole_coupling_mm_per_s": 0.2, "Vzz_1e21_V_per_m2": 2.6, "asymmetry": 0, "Vzz_axis": "along c"}, "Ru3": {"isomer_shift_mm_per_s": -0.08, "quadrupole_coupling_mm_per_s": -0.09, "Vzz_1e21_V_per_m2": -1.22, "asymmetry": 0, "Vzz_axis": "along c"}}, "mean_isomer_shift_mm_per_s": -0.07}, "ground_state": {"method": "r²SCAN", "program": "dft", "energy_above_hull_meV_per_atom": 0, "magnetic_order": "none"}, "notes_on_the_results": {"notes": ["At Ru1, a coarser mesh of k-points changes the quadrupole coupling by 0.01 mm/s.", "At Ru2, a coarser mesh of k-points changes the quadrupole coupling by 0.02 mm/s.", "At Ru3, a coarser mesh of k-points changes the quadrupole coupling by 0.01 mm/s.", "By Löwdin's projections, Ru1's d orbitals hold 7.43 electrons, and dxy + dx²−y² − (dxz + dyz)/2 − dz² is 0.00, with z along the axis of Vzz; Ru2's d orbitals hold 7.48 electrons, and dxy + dx²−y² − (dxz + dyz)/2 − dz² is −0.01, with z along the axis of Vzz; Ru3's d orbitals hold 7.44 electrons, and dxy + dx²−y² − (dxz + dyz)/2 − dz² is 0.00, with z along the axis of Vzz. These counts move charge from anions to cations, so they compare only between sites with like neighbours, and to about 0.03 electron. A positive imbalance makes Vzz more positive, but uneven p orbitals, which aren't counted, often outweigh it."]}, "run_times": {"this_property": ["r²SCAN single point with electric field gradients (10 atoms, 2,352 k-points): 18 s on 16 vCPUs (AMD EPYC).", "r²SCAN single point with electric field gradients (10 atoms, 1,024 k-points): 27 s on 4 vCPUs (AMD EPYC).", "r²SCAN single point (10 atoms, 484 k-points): 28 s on 4 vCPUs (AMD EPYC).", "Together these used 8.5 vCPU-minutes."]}}